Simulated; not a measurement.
{"formula": "LaGeI", "space_group": "P-3m1", "property": "band gap", "method": {"name": "HSE06, without phonons or spin–orbit coupling, but for the values that name the coupling", "program": "dft", "known_error": "In our tests HSE06 closed several narrow gaps, of up to 0.3 eV, and an optical one of 0.75 eV. A zero can also be false where the real crystal has a lower symmetry."}, "notes": ["The calculation keeps the crystal's symmetry, so it could miss a gap that needs orbitals or charges to order, or atoms to pair."], "values": {"band_gap_eV": 0.0, "band_gap_with_spin_orbit_eV": 0.0}, "structure": {"cell": {"a": 4.39, "c": 11.65}, "sites": [["La", "2c", 0, 0, 0.1751], ["Ge", "2d", "1/3", "2/3", 0.0103], ["I", "2d", "1/3", "2/3", 0.6444]], "relaxed_in": "r²SCAN+rVV10", "starting_structure": "a calculated one from the Materials Project"}, "ground_state": {"method": "r²SCAN+rVV10", "program": "dft", "energy_above_hull_meV_per_atom": 9, "band_gap_eV": 0.0, "band_gap_with_spin_orbit_eV": 0.0, "magnetic_order": "none"}, "notes_on_the_results": {"notes": ["When HSE06 is made self-consistent with spin–orbit coupling, there is still no gap."]}, "run_times": {"this_property": ["HSE06 single point with band energies (6 atoms, 72 k-points, bands at 2 k-points): 56 s on 16 vCPUs (AMD EPYC).", "r²SCAN+SOC single point with band energies (6 atoms, 144 k-points, with a search for the band edges over many further k-points): 12 s on 16 vCPUs (AMD EPYC).", "HSE06+SOC single point (6 atoms, 72 k-points): 5.3 min on 16 vCPUs (AMD EPYC).", "r²SCAN single point, 2 runs (6 atoms): 6 s (54 k-points) and 15 s (605 k-points) on 4 vCPUs (AMD EPYC).", "r²SCAN single point with band energies (6 atoms, 243 k-points, bands at 139 k-points): 19 s on 4 vCPUs (AMD EPYC).", "Together these used 1.8 vCPU-hours."]}}